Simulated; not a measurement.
{"formula": "NiCu4Zn15", "space_group": "P4/mmm", "property": "electric field gradients and quadrupole couplings", "method": {"name": "r²SCAN", "program": "dft", "known_error": "In our tests on 74 crystals, 83 quadrupole couplings of various elements lay typically 10% from the measured ones, and within 25% four times in five, though small ones can be far off."}, "caution": "Some of these results are doubtful; see the notes after them.", "structure": {"cell": {"a": 3.735, "c": 18.625}, "sites": [["Ni", "1a", 0, 0, 0], ["Cu", "2g", 0, 0, 0.1984], ["Cu", "2g", 0, 0, 0.3995], ["Zn", "1c", 0.5, 0.5, 0], ["Zn", "2e", 0, 0.5, 0.5], ["Zn", "2h", 0.5, 0.5, 0.1982], ["Zn", "2h", 0.5, 0.5, 0.3994], ["Zn", "4i", 0, 0.5, 0.0973], ["Zn", "4i", 0, 0.5, 0.2987]], "relaxed_in": "r²SCAN", "starting_structure": "a calculated one from the Alexandria database"}, "values": {"sites": null}, "ground_state": {"method": "r²SCAN", "program": "dft", "energy_above_hull_meV_per_atom": 49, "magnetic_order": "none"}, "notes_on_the_results": {"notes": ["The gradients are for atoms at rest. Vzz is the tensor's principal value of largest size, in 10²¹ V/m², and η its asymmetry. C_Q is the size of eQVzz/h, for ⁶³Cu, which has spin 3/2 and Q = −220 mb (Stone, IAEA, INDC(NDS)-0833, 2021). A site's number counts its element's sites in the structure's order. None is given as a value, since a gradient at Cu didn't settle.", "The gradient at Cu1 didn't settle, since its Vzz of about +0.32 changes by 0.31 on a coarser mesh of k-points.", "The gradient at Cu2 didn't settle, since its Vzz of about −0.01 changes by 0.11 on a coarser mesh of k-points.", "Vzz at other sites: Ni −0.16, Zn1 +2.79, Zn2 +0.72, Zn3 +0.46, Zn4 +0.85, Zn5 +1.39, Zn6 +0.76. Vzz at Ni, Zn3 and Zn6 is unsure, since it changes much with the k-points.", "At another element's site that isn't called unsure, a coarser mesh of k-points may change the gradient by up to a quarter, or by 0.04 × 10²¹ V/m² where it is small."]}, "run_times": {"this_property": ["r²SCAN single point with electric field gradients, 2 runs (20 atoms): 8 s (507 k-points) and 38 s (864 k-points) on 16 vCPUs."]}}